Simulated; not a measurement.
{"formula": "VSe4Br", "space_group": "C2/c", "property": "electric field gradients and quadrupole couplings", "method": {"name": "r²SCAN+rVV10", "program": "dft", "known_error": "In our tests on 74 crystals, 83 quadrupole couplings of various elements lay typically 10% from the measured ones, and within 25% four times in five, though small ones can be far off."}, "notes": ["The gradients are for atoms at rest. Vzz is the tensor's principal value of largest size. A coupling is the size of eQVzz/h, for the isotope's tabulated quadrupole moment Q (Stone, IAEA, INDC(NDS)-0833, 2021). A site's number counts its element's sites in the structure's order."], "caution": "Some of these results are doubtful; see the notes after them.", "structure": {"cell": {"a": 8.211, "b": 12.36, "c": 6.084, "beta": 111.55}, "sites": [["V", "4e", 0, 0.0013, 0.25], ["Se", "8f", 0.0511, 0.1604, 0.5278], ["Se", "8f", 0.2327, 0.0788, 0.1143], ["Br", "4e", 0, 0.4114, 0.25]], "relaxed_in": "r²SCAN+rVV10", "starting_structure": "a calculated one from the Alexandria database"}, "values": {"sites": {"V": {"Vzz_1e21_V_per_m2": 4.89, "asymmetry": 0.31, "isotope": "51V", "quadrupole_coupling_size_MHz": 6.15, "highest_NQR_line_MHz": 1.3}, "Se1": {"Vzz_1e21_V_per_m2": 18.6, "asymmetry": 0.92}, "Se2": {"Vzz_1e21_V_per_m2": 45.3, "asymmetry": 0.09}, "Br": {"Vzz_1e21_V_per_m2": -20.0, "asymmetry": 0.16, "Vzz_axis": "along c", "isotope": "79Br", "quadrupole_coupling_size_MHz": 149, "highest_NQR_line_MHz": 74.9}}}, "ground_state": {"method": "r²SCAN+rVV10", "program": "dft", "energy_above_hull_meV_per_atom": 70, "magnetic_order": "none"}, "notes_on_the_results": {"notes": ["By Löwdin's projections, Br's p orbital along the axis of Vzz holds 1.93 electrons, and the two across it 1.74 each on average. These counts move charge from anions to cations, so they compare only between sites with like neighbours, and to about 0.03 electron. In our tests an imbalance of under 0.2 electron followed the gradient poorly.", "Where the asymmetry is near 1, Vzz's sign and axis say little.", "The remaining notes are on the crystal's structure and ground state.", "In r²SCAN+rVV10, a gap as narrow as this crystal's is often half the real one, or less."]}, "run_times": {"this_property": ["r²SCAN+rVV10 single point with electric field gradients (12 atoms, 150 k-points): 21 s on 16 vCPUs (Intel Xeon).", "r²SCAN+rVV10 single point (12 atoms, 150 k-points): 32 s on 16 vCPUs (Intel Xeon).", "Together these used 14 vCPU-minutes."]}}